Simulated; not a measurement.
{"formula": "Ba3ScP3", "space_group": "P2_1/c", "property": "Bader charges", "method": {"name": "r²SCAN+rVV10, with Bader's analysis of the density", "program": "our DFT code", "known_error": "In our tests on over 100 crystals, our DFT code's and VASP's mean charges of an element differed by 0.01 e in the median, and by about 0.3 e at most, in perchlorates, where our DFT code's match a calculation with all the electrons."}, "notes": ["Sites are numbered by element in the order of the structure's list, and are given only where an element's atoms differ by 0.05 e or more.", "A Bader charge is not an oxidation state: in a salt it's usually smaller, and in an alloy it also counts how the atoms share the space.", "Our own script averages the atoms' charges, and gives any maximum of the density on a bond between two like atoms of a non-metal or metalloid to those atoms.", "The remaining notes are on the crystal's structure and ground state.", "The gap in r²SCAN+rVV10 is typically 20 to 30% too narrow, by our tests."], "caution": "The crystal's structure or ground state is in some doubt; see the notes after the results.", "values": {"mean_charges_e": {"Ba": 1.33, "Sc": 1.62, "P": -1.88}, "charges_of_unlike_sites_e": {"Ba1": 1.34, "Ba2": 1.3, "Ba3": 1.37}, "mean_basin_volumes_Å3": {"Ba": 30.1, "Sc": 12.0, "P": 42.2}}, "structure": {"cell": {"a": 9.136, "b": 7.93, "c": 12.71, "beta": 95.85}, "sites": [["Ba", "4e", 0.0782, 0.1589, 0.1318], ["Ba", "4e", 0.3235, 0.7264, 0.7903], ["Ba", "4e", 0.3957, 0.2296, 0.9228], ["Sc", "4e", 0.1653, 0.5869, 0.0518], ["P", "4e", 0.0872, 0.0567, 0.3741], ["P", "4e", 0.2574, 0.6181, 0.5161], ["P", "4e", 0.3654, 0.0769, 0.6613]], "relaxed_in": "r²SCAN+rVV10", "starting_structure": "a calculated one from the Alexandria database"}, "ground_state": {"method": "r²SCAN+rVV10", "program": "our DFT code", "energy_above_hull_meV_per_atom": 5, "magnetic_order": "none"}, "notes_on_the_results": {"notes": ["The remaining notes are on the crystal's structure and ground state.", "The crystal lies 5 meV per atom above another structure of this formula, one built by analogy with a form of Ba₃InAs₃, in space group Pnma."]}, "run_times": {"this_property": ["Our DFT code, r²SCAN+rVV10 single point with Bader charges (28 atoms, 48 k-points): 27 s on 16 vCPUs (AMD EPYC)."]}}